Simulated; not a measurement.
{"formula": "Li2SnS3", "space_group": "C2/c", "property": "phonon spectrum", "method": {"name": "harmonic phonons by finite displacements in r²SCAN", "program": "The DFT code for the forces and phonopy 4.13 for the interpolation, with our own scripts for the force constants and sums", "known_error": "In our tests of r²SCAN on insulators without moments, the highest optical frequency at Γ, without any longitudinal shift, was typically 1.3% from the measured one (91 crystals) and the entropy at 298 K 1.2% (62), with nine in ten within about 6 and 4%, but one soft polar mode was 30% too low."}, "notes": ["The force constants are from frozen waves at 6 distinct wavevectors, on a superlattice that is at least 12 Å across.", "The LO–TO splitting is from Born charges and ε∞ found by perturbation theory with r²SCAN.", "The sums over the modes are given whether or not the crystal survives to each temperature, and leave out anharmonicity and thermal expansion.", "An instability between the calculated wavevectors could be missed, as could a weak one to a uniform strain.", "The Debye temperature is that of a Debye spectrum with the same mean frequency, and can lie far from the usual one, which rests on the sound waves.", "The dispersion's lines are in the reciprocal axes of the conventional cell, and run from Γ up to the wave that doubles the primitive cell. A point with * is interpolated, which is least sure for the lowest branches, and can make a real mode imaginary. At ζ = 0 the longitudinal modes have their shift for that direction.", "Wavevectors q are in the reciprocal axes of the conventional cell. After ≡ comes the shortest equivalent one.", "The values leave out spin–orbit coupling.", "The remaining notes are on the crystal's structure and ground state.", "The crystal lies 8 meV per atom above another structure of this formula, one built by analogy with a form of Li₂SnSe₃, in space group Cc.", "A real form can lie above another if it is made at high pressure or temperature. DFT can also misrank two forms, as r²SCAN puts rutile above anatase, and hcp Co above bcc.", "The gap in r²SCAN is typically 20 to 30% too narrow, by our tests."], "structure": {"cell": {"a": 6.42, "b": 11.128, "c": 12.447, "beta": 99.88}, "sites": [["Li", "4c", 0.25, 0.25, 0], ["Li", "4e", 0, 0.5827, 0.25], ["Li", "8f", 0.2432, 0.0852, 0.5], ["Sn", "4e", 0, 0.2501, 0.25], ["Sn", "4e", 0, 0.9165, 0.25], ["S", "8f", 0.1119, 0.0828, 0.1306], ["S", "8f", 0.1346, 0.4079, 0.1287], ["S", "8f", 0.1351, 0.2424, 0.6305]], "relaxed_in": "r²SCAN", "starting_structure": "a measured one from the Crystallography Open Database"}, "values": {"has_imaginary_modes": false, "highest_frequency_cm-1": 384, "optical_frequencies_at_gamma_cm-1": [49, 51, 89, 92, 92, 121, 124, 125, 128, 132, 138, 143, 144, 144, 148, 149, 150, 150, 151, 155, 156, 168, 170, 174, 176, 180, 181, 187, 194, 200, 206, 208, 210, 212, 213, 214, 227, 228, 230, 230, 231, 239, 240, 242, 246, 247, 252, 252, 261, 264, 265, 265, 268, 282, 284, 284, 290, 295, 295, 295, 300, 308, 310, 310, 311, 311, 350, 355, 384], "frequencies_at_zone_boundary_cm-1": {"q = (0, 0, 1/2)": [33, 33, 36, 36, 62, 62, 92, 92, 122, 122, 128, 128, 139, 139, 142, 142, 145, 145, 148, 148, 150, 150, 156, 156, 172, 172, 175, 175, 183, 183, 188, 188, 204, 204, 214, 214, 216, 216, 220, 220, 228, 228, 232, 232, 242, 242, 244, 244, 254, 254, 259, 259, 268, 268, 278, 278, 282, 282, 291, 291, 297, 297, 301, 301, 310, 310, 311, 311, 351, 351, 384, 384], "q = (1/2, 1/2, 0)": [65, 74, 75, 77, 78, 84, 96, 100, 115, 118, 118, 121, 126, 127, 134, 135, 137, 145, 146, 149, 152, 157, 158, 160, 165, 170, 171, 178, 185, 185, 186, 189, 198, 201, 210, 210, 211, 217, 222, 223, 229, 230, 239, 241, 242, 245, 247, 251, 253, 256, 258, 263, 266, 268, 274, 276, 280, 282, 285, 294, 296, 304, 305, 306, 308, 314, 314, 319, 329, 330, 340, 346], "q = (1, 0, 0) ≡ (0, 1, 0)": [68, 72, 74, 77, 77, 85, 95, 101, 110, 116, 118, 123, 123, 130, 133, 134, 140, 142, 148, 150, 156, 156, 158, 162, 166, 168, 172, 181, 181, 185, 186, 199, 202, 202, 205, 208, 210, 215, 216, 222, 230, 234, 236, 239, 239, 246, 247, 249, 250, 263, 264, 264, 265, 267, 269, 274, 277, 287, 290, 295, 300, 301, 303, 305, 306, 311, 314, 316, 318, 341, 346, 347], "q = (1/2, 1/2, 1/2)": [68, 73, 75, 75, 79, 82, 97, 100, 110, 116, 119, 123, 126, 131, 131, 136, 140, 141, 146, 147, 153, 155, 160, 163, 168, 171, 172, 178, 180, 184, 184, 198, 203, 204, 206, 207, 208, 216, 219, 225, 229, 236, 238, 240, 241, 244, 245, 250, 252, 255, 262, 264, 265, 268, 273, 273, 279, 283, 290, 294, 295, 300, 303, 306, 308, 310, 317, 319, 328, 336, 338, 347], "q = (1, 0, 1/2) ≡ (0, 1, 1/2)": [71, 71, 75, 75, 80, 80, 98, 98, 116, 116, 119, 119, 128, 128, 135, 135, 140, 140, 149, 149, 154, 154, 160, 160, 164, 164, 176, 176, 180, 180, 195, 195, 199, 199, 207, 207, 213, 213, 226, 226, 229, 229, 237, 237, 241, 241, 253, 253, 258, 258, 261, 261, 269, 269, 272, 272, 278, 278, 292, 292, 297, 297, 307, 307, 311, 311, 321, 321, 325, 325, 343, 343]}, "dispersion_cm-1": {"(ζ, 0, 0)": {"ζ = 0": [0, 0, 0, 49, 51, 89, 92, 92, 121, 124, 125, 128, 132, 138, 143, 144, 144, 148, 150, 150, 151, 155, 155, 156, 170, 171, 176, 180, 181, 187, 190, 194, 200, 208, 209, 210, 212, 213, 222, 227, 228, 230, 231, 239, 240, 242, 246, 247, 252, 252, 261, 262, 264, 265, 268, 282, 284, 284, 290, 295, 295, 295, 300, 308, 310, 310, 311, 311, 350, 355, 358, 384], "ζ = 1/2*": [67, 71, 73, 74, 84, 88, 92, 95, 112, 113, 116, 123, 128, 128, 130, 132, 134, 140, 148, 152, 155, 157, 159, 163, 164, 168, 174, 180, 181, 185, 188, 192, 200, 201, 206, 208, 219, 224, 225, 228, 229, 230, 233, 235, 237, 240, 247, 249, 253, 253, 263, 263, 272, 274, 274, 275, 279, 284, 286, 288, 297, 298, 300, 302, 309, 309, 316, 318, 335, 337, 342, 343], "ζ = 1": [68, 72, 74, 77, 77, 85, 95, 101, 110, 116, 118, 123, 123, 130, 133, 134, 140, 142, 148, 150, 156, 156, 158, 162, 166, 168, 172, 181, 181, 185, 186, 199, 202, 202, 205, 208, 210, 215, 216, 222, 230, 234, 236, 239, 239, 246, 247, 249, 250, 263, 264, 264, 265, 267, 269, 274, 277, 287, 290, 295, 300, 301, 303, 305, 306, 311, 314, 316, 318, 341, 346, 347]}, "(0, ζ, 0)": {"ζ = 0": [0, 0, 0, 49, 51, 89, 92, 92, 121, 124, 125, 128, 132, 138, 143, 144, 144, 149, 149, 150, 151, 155, 156, 160, 168, 174, 175, 180, 181, 187, 194, 195, 200, 206, 208, 212, 212, 214, 214, 228, 230, 230, 231, 239, 240, 242, 242, 247, 252, 252, 261, 262, 265, 265, 268, 282, 284, 284, 290, 295, 295, 295, 299, 308, 310, 310, 311, 311, 351, 355, 358, 384], "ζ = 1/2*": [37, 47, 62, 72, 79, 81, 82, 92, 116, 119, 122, 125, 130, 130, 137, 139, 141, 146, 147, 151, 157, 158, 158, 167, 167, 171, 172, 177, 180, 186, 194, 194, 200, 202, 205, 209, 212, 213, 226, 227, 231, 232, 233, 236, 237, 238, 244, 244, 249, 250, 262, 264, 264, 269, 274, 280, 283, 287, 292, 297, 300, 301, 305, 306, 307, 309, 315, 320, 331, 340, 355, 358], "ζ = 1": [68, 72, 74, 77, 77, 85, 95, 101, 110, 116, 118, 123, 123, 130, 133, 134, 140, 142, 148, 150, 156, 156, 158, 162, 166, 168, 172, 181, 181, 185, 186, 199, 202, 202, 205, 208, 210, 215, 216, 222, 230, 234, 236, 239, 239, 246, 247, 249, 250, 263, 264, 264, 265, 267, 269, 274, 277, 287, 290, 295, 300, 301, 303, 305, 306, 311, 314, 316, 318, 341, 346, 347]}, "(0, 0, ζ)": {"ζ = 0": [0, 0, 0, 49, 51, 89, 92, 92, 123, 124, 125, 128, 135, 138, 143, 144, 145, 148, 149, 150, 150, 151, 155, 156, 170, 171, 176, 178, 180, 181, 187, 194, 201, 208, 210, 210, 212, 213, 223, 227, 228, 230, 231, 231, 239, 242, 246, 247, 251, 252, 261, 264, 264, 265, 268, 281, 284, 284, 290, 293, 295, 295, 300, 308, 309, 310, 311, 311, 346, 355, 383, 384], "ζ = 1/4*": [18, 19, 33, 45, 47, 82, 92, 92, 122, 124, 126, 129, 137, 138, 142, 144, 145, 146, 149, 149, 149, 151, 155, 156, 171, 172, 173, 176, 182, 183, 187, 191, 201, 206, 211, 212, 214, 217, 220, 225, 228, 229, 231, 231, 240, 241, 245, 249, 251, 253, 259, 261, 264, 271, 273, 276, 285, 287, 288, 290, 296, 297, 300, 305, 309, 310, 311, 311, 348, 354, 383, 384], "ζ = 1/2": [33, 33, 36, 36, 62, 62, 92, 92, 122, 122, 128, 128, 139, 139, 142, 142, 145, 145, 148, 148, 150, 150, 156, 156, 172, 172, 175, 175, 183, 183, 188, 188, 204, 204, 214, 214, 216, 216, 220, 220, 228, 228, 232, 232, 242, 242, 244, 244, 254, 254, 259, 259, 268, 268, 278, 278, 282, 282, 291, 291, 297, 297, 301, 301, 310, 310, 311, 311, 351, 351, 384, 384]}}, "density_of_states": {"bin_width_cm-1": 20, "percent_of_modes": [0, 0, 1, 5, 5, 3, 9, 8, 8, 6, 7, 10, 8, 8, 7, 9, 3, 3, 0, 0]}, "mean_frequency_cm-1": 208, "mean_frequency_by_element_cm-1": {"Li": 222, "Sn": 139, "S": 221}, "debye_temperature_of_the_mean_frequency_K": 398, "widest_gap_cm-1": 0, "zero_point_energy_meV_per_atom": 38.6, "vibrational_free_energy_meV_per_atom": {"50 K": 38, "100 K": 36, "200 K": 21, "298 K": -3, "600 K": -120, "1000 K": -335}, "vibrational_entropy_J_per_K_mol_atoms": {"50 K": 2.0, "100 K": 7.8, "200 K": 19.6, "298 K": 28.3, "600 K": 44.9, "1000 K": 57.4}, "isochoric_heat_capacity_J_per_K_mol_atoms": {"50 K": 4.6, "100 K": 12.9, "200 K": 20.5, "298 K": 22.7, "600 K": 24.4, "1000 K": 24.7}, "isochoric_specific_heat_at_298_K_J_per_g_K": 0.596, "mean_on_site_force_constant_N_per_m": {"Li": 22, "Sn": 182, "S": 103}, "rms_displacement_along_one_axis_at_298_K_Å": {"Li": 0.173, "Sn": 0.087, "S": 0.098}, "rms_displacement_along_one_axis_at_0_K_Å": {"Li": 0.109, "Sn": 0.037, "S": 0.053}, "rms_displacement_by_axis_at_298_K_Å": {"Li": {"a": 0.174, "b": 0.177, "c": 0.169}, "Sn": {"a": 0.082, "b": 0.082, "c": 0.095}, "S": {"a": 0.097, "b": 0.097, "c": 0.099}}}, "ground_state": {"method": "r²SCAN", "program": "dft", "energy_above_hull_meV_per_atom": 8, "magnetic_order": "none"}, "notes_on_the_results": {"notes": ["The optical frequencies at Γ are without the shift of the longitudinal modes, which takes none above the highest.", "The zone's boundary is listed only where a wave doubles the cell. The softest mode there has 55% of its kinetic energy on Sn and 41% on S.", "The spectrum has no gap wider than 6 cm⁻¹."]}, "run_times": {"this_property": ["r²SCAN single point, 176 runs: from 7 s (24 atoms, 64 k-points) to 34 s (48 atoms, 32 k-points) on 16 vCPUs, summing to 62 min.", "r²SCAN DFPT permittivity and Born charges with their ground state (24 atoms, 40 k-points, further k-points of its own for the field's response): 6 s on one H100 GPU.", "phonopy, phonon spectrum and thermal properties from given force constants (24 atoms): 12 s on 4 vCPUs (AMD EPYC).", "phonopy, phonon density of states from given force constants (24 atoms): 5 s on 4 vCPUs (AMD EPYC).", "phonopy, phonon dispersion from given force constants (24 atoms): 2 s on 4 vCPUs (AMD EPYC).", "Together these used 17 vCPU-hours and 6 s of an H100."]}}